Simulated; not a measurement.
{"formula": "TiMnGe", "space_group": "P-62m", "property": "relaxed structure and formation energy", "method": {"name": "r²SCAN", "program": "dft", "known_error": "On magnetic metals in our tests, it missed measured formation enthalpies by 0.08 eV per atom and volumes by 2% on average. Its competing phases and elements may have used any of our builds. Put on one zero, their energies agreed within 0.13 meV per atom in nine of ten, but about one magnetic run in fifty ended in another state."}, "notes": ["A learned potential took the relaxation's first steps, and DFT finished it. No distortion of lower symmetry was looked for, except any that an order of spins or orbitals brings, so the crystal may be unstable against one.", "The hull is built from a list of measured and predicted phases of these elements, in the same method. Most of those were relaxed by a learned potential and then loosely by DFT, which in a few left the potential's cell as it was.", "In our tests the cohesive energies of 22 transition metals missed by 0.4 eV per atom on average, and a compound carries its elements' errors in proportion.", "The states at the Fermi level are averaged over about 0.1 eV.", "A label such as Ge1 counts that element's sites, in the structure's order.", "The formation energy is relative to ω-Ti (lower in r²SCAN than its usual form), antiferromagnetic δ-Mn (lower in r²SCAN than its usual form) and diamond Ge.", "r²SCAN can give a metal moments that are too large, or that the real one lacks, and can choose the wrong order.", "r²SCAN's large moments on Mn made several metals' volumes over 5% too large in our tests."], "caution": "Some of these results are doubtful; see the notes after them.", "values": {"formation_energy_eV_per_atom": -0.581, "energy_above_hull_meV_per_atom": 0, "cohesive_energy_eV_per_atom": 4.51, "band_gap_eV": 0.0, "states_at_fermi_level_per_eV_per_atom": 0.36, "unenhanced_sommerfeld_coefficient_mJ_per_K2_per_mol_of_atoms": 0.84, "density_g_per_cm3": 6.37, "volume_Å3_per_atom": 15.25, "magnetic_order": "ferrimagnetic", "kind_of_order_is_decided_in_this_method": true, "net_moment_μB_per_formula_unit": 2.59, "dimensions_of_bonding": 3, "is_polar": false, "nearest_neighbours_Å": {"Mn–Ge": 2.47, "Ti–Ge": 2.69}, "neighbours": {"Ti": "5 Ge (4 at 2.69 and 1 at 2.74 Å), 6 Mn (2 at 2.85 and 4 at 3.00 Å) and 4 Ti at 3.46 Å", "Mn": "4 Ge (2 at 2.47 and 2 at 2.51 Å), 6 Ti (2 at 2.85 and 4 at 3.00 Å) and 2 Mn at 2.91 Å", "Ge1": "6 Mn at 2.47 Å and 3 Ti at 2.74 Å", "Ge2": "3 Mn at 2.51 Å and 6 Ti at 2.69 Å"}, "shortest_distances_of_other_pairs_Å": {"Ge–Ge": 3.62}, "lowest_mixture_of_other_formulas": [{"formula": "Ti5Ge4", "space_group": "Pnma", "share_of_atoms": 0.45, "formation_energy_eV_per_atom": -0.737, "structure_is_from": "the Materials Project"}, {"formula": "Mn4Ge", "space_group": "I4/m", "share_of_atoms": 0.417, "formation_energy_eV_per_atom": -0.132, "structure_is_from": "our own calculations"}, {"formula": "Ti5Ge3", "space_group": "P6_3/mcm", "share_of_atoms": 0.133, "formation_energy_eV_per_atom": -0.75, "structure_is_from": "the Materials Project"}], "energy_above_that_mixture_meV_per_atom": -95}, "structure": {"cell": {"a": 6.621, "c": 3.616}, "sites": [["Ti", "3f", 0.4133, 0, 0], ["Mn", "3g", 0.7465, 0, 0.5], ["Ge", "1a", 0, 0, 0], ["Ge", "2d", "1/3", "2/3", 0.5]], "relaxed_in": "r²SCAN", "before_relaxation": {"source": "a guess, made by putting other elements into another crystal's structure, and relaxing or resizing it with learned potentials", "space_group": "P-62m", "cell": {"a": 6.65, "c": 3.556}, "sites": [["Ti", "3f", 0.4124, 0, 0], ["Mn", "3g", 0.7461, 0, 0.5], ["Ge", "1a", 0, 0, 0], ["Ge", "2d", "1/3", "2/3", 0.5]]}}, "notes_on_the_results": {"notes": ["Learned potentials relaxed some other structures of this formula and put them higher, and DFT didn't calculate them, so one may still be lower. The nearest is in space group Pnma, and is estimated to lie about 25 meV per atom higher.", "The relaxed crystal is itself among the listed phases, one built by analogy with a form of TiCoGe."]}, "run_times": {"relaxation_and_ground_state": ["The learned potential PET-OMat, first guess at the structure, which DFT may not use (9 atoms): 10 s on 4 vCPUs (Intel Xeon).", "r²SCAN single point, 2 runs (9 atoms, spin-polarised): 30 s (112 k-points) and 49 s (270 k-points, light settings) on 4 vCPUs (AMD EPYC).", "r²SCAN relaxation, 3 runs (spin-polarised): from 16 s (9 atoms, 396 k-points, 6 steps) to 70 s (18 atoms, 144 k-points, 6 steps) on 16 vCPUs (AMD EPYC), summing to 1.9 min.", "r²SCAN single point, 6 runs (spin-polarised): from 17 s (9 atoms, 270 k-points, light settings) to 41 s (9 atoms, 896 k-points) on 4 vCPUs (AMD EPYC), summing to 2.6 min.", "r²SCAN single point, 8 runs (spin-polarised): from 19 s (18 atoms, 135 k-points, light settings) to 46 s (18 atoms, 360 k-points) on 16 vCPUs (AMD EPYC), summing to 3.5 min.", "r²SCAN single point with band energies (9 atoms, 896 k-points, bands at 148 k-points, spin-polarised): 28 s on 16 vCPUs (AMD EPYC).", "Together these used 1.9 vCPU-hours."]}}